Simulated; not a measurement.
{"formula": "Sr4ZnSi3", "space_group": "Pmm2", "property": "orbital make-up of the electronic states", "method": {"name": "r²SCAN, with Löwdin's projections of the states", "program": "our DFT code", "known_error": "In our tests on 61 crystals, our DFT code and VASP agreed within 0.05 eV on a centre and 1 point on a share nine times in ten, but another choice of orbitals often changes a share by 10 to 60% of itself, and typically moves a centre by 0.1 eV, or by 0.3 for an early metal's d and 0.7 for a metal's p."}, "notes": ["Our DFT code projects the states on free atoms' orbitals, made orthogonal by Löwdin's method, and our own script averages over energy, so counts and shares are approximate.", "A shell's centre is the mean energy of the middle 80% of its filled states, over all its element's atoms, and its marks are the means around their 10% and 90% points. Its count includes its share of the bonds, so a formally empty shell has one too.", "In our tests against measurement (in arXiv:1505.05245 and arXiv:2007.11150), r²SCAN put the d states of Zn and Cd 1.6 to 3.2 eV too high.", "Energies are from the Fermi level, and states are counted down to −17 eV. A shell may have gaps between its marks, so its centre is a mean and needn't be a level. Weight in a distant band can pull a mark far out, and the centre too.", "Densities of states are of both spins, and are converged to about 5%, except beside narrow peaks and in dips. Those at the Fermi level are averaged over about 0.1 eV, so beside a steep edge they take in its tail.", "The rest of the states lies in shells that aren't named, such as most elements' outer s, or in no orbital, as between the atoms. Most metals' empty p shells aren't projected on, so their neighbours' counts and shares take in part of that weight.", "The empty d shell of Sr is projected on for the shares, and not for the counts.", "The d shell of Sr is wide enough to take in part of the neighbours' states, so its weight at the Fermi level can be too high."], "values": {"filled_shells": {"Zn 3d": {"electrons_per_atom": 10.0, "centre_eV": -7.09, "lower_mark_eV": -7.4, "upper_mark_eV": -6.8}, "Si 3p": {"electrons_per_atom": 3.8, "centre_eV": -2.02, "lower_mark_eV": -4.9, "upper_mark_eV": -0.5}}, "states_at_the_fermi_level_per_eV_per_atom": 0.34, "mean_states_per_eV_per_atom_in_ranges_from_the_fermi_level": {"−1.5 to 0 eV": 0.58, "−0.3 to 0 eV": 0.49, "0 to 0.3 eV": 0.34, "0 to 1.5 eV": 0.56}, "shares_at_the_fermi_level_percent": {"Sr 4d": 51, "Si 3p": 23, "the rest": 26}, "states_at_the_fermi_level_per_eV_per_atom_of_its_element": {"Sr 4d": 0.35, "Zn 3d": 0.006, "Si 3p": 0.21}}, "structure": {"cell": {"a": 4.201, "b": 4.71, "c": 11.644}, "sites": [["Sr", "1a", 0, 0, 0], ["Sr", "1b", 0, 0.5, 0.4901], ["Sr", "1c", 0.5, 0, 0.2736], ["Sr", "1d", 0.5, 0.5, 0.7738], ["Zn", "1a", 0, 0, 0.6842], ["Si", "1b", 0, 0.5, 0.1962], ["Si", "1c", 0.5, 0, 0.5662], ["Si", "1d", 0.5, 0.5, 0.075]], "relaxed_in": "r²SCAN", "starting_structure": "a calculated one from the Alexandria database"}, "ground_state": {"method": "r²SCAN", "program": "our DFT code", "energy_above_hull_meV_per_atom": 51, "magnetic_order": "none"}, "notes_on_the_results": {"notes": ["Within 1.5 eV of the Fermi level the density of states, per eV and atom and averaged over about 0.1 eV, is highest (0.75) at +1.10 eV. Within 1.5 eV of the Fermi level it is lowest (0.31) at +0.20 eV."]}, "run_times": {"this_property": ["Our DFT code, r²SCAN single point with density of states, 2 runs (8 atoms, 216 k-points, 1,344-point k-mesh for the density of states): 36 to 42 s each on 16 vCPUs (AMD EPYC).", "Of these, the runs added for the analysis of the shells (methods run: r²SCAN) used 11 vCPU-minutes.", "Of these, the runs added for the analysis of the Fermi level (methods run: r²SCAN) used 9.6 vCPU-minutes.", "A calculation may also rest on runs that weren't added for it."]}}